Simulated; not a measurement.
{"material": "amorphous SiO₂/largely crystalline HfO₂ with an oxide layer of 75% Nb and 25% Ta", "family": "dipole layers between amorphous silica and largely crystalline hafnia", "design": {"dopant": "Ta", "codopant": "Nb", "share": 75}, "added_cations_1e14_per_cm2": {"Nb": 5.44, "Ta": 1.81}, "method": "Learned potentials made this structure. NEP89 quenched the two films, and PET-MAD relaxed them, and then, with every mass set to 25 u, melted the middle of the stack at 5000 K, held it at 3200 K for 4.5 ps, cooled it to 1400 K in 9 ps and then to 100 K, and relaxed it. r²SCAN at 500 eV (PAW, Γ point, dipole correction) then relaxed it for up to 12 steps, towards 0.12 eV/Å. Atoms tagged 0 stayed where the potentials put them, and those tagged 2 moved as one body. The undoped stacks' and crystalline oxides' values were calculated beforehand in the DFT code, with the same PAW files. A threshold shift is the vacuum step of a blank, which is the same stack with a layer of HfO₂, less this stack's.", "check_against_measurements": "This method missed its check: for six elements, differences between mean shifts were 0.32 V off, where 0.25 was allowed and predicting no change gives 0.44. That supports a large change's direction, and not its size. The other quantities are unchecked. No measured shift was compared for Nb.", "limits": "There is no silicon channel, gate metal or fixed charge, and the layer was put at the interface by hand. The potentials have no explicit long-range electrostatics. PET-MAD's energies favour large dipoles more than r²SCAN's do, so it probably exaggerates differences between layers. The slab's free faces can set its gap. The melt's height is fixed by an assumed volume for each oxide, which the added thickness mostly repeats.", "note": "This is one small glass. Its step scatters from glass to glass by 0.6 to 1.2 V, depending on the layer, so only the mean of many is a prediction. A state's shares are as the DFT code divides it among the atoms, and another division would give other shares.", "zero_of_the_shifts": "The blank only adds HfO₂ to HfO₂, which should shift nothing, yet its vacuum step lies 0.26 ± 0.05 V from that of the stack with no layer, for an unknown cause. So the zero of these shifts is unsure by about that much, and those from the blank were mostly more negative than the measured ones.", "threshold_shift_of_all_cells_V": {"mean": -0.292, "standard_error": 0.065, "cells": 128, "mean_from_the_stack_with_no_layer": -0.027}, "r2SCAN": {"vacuum_step_hafnia_less_silica_eV": -1.39, "slab_gap_eV": 3.17, "highest_filled_state_shares": {"Si": 0.0, "O": 0.96, "Hf": 0.03, "Nb": 0.0, "Ta": 0.0}, "lowest_empty_state_shares": {"Si": 0.0, "O": 0.31, "Hf": 0.03, "Nb": 0.64, "Ta": 0.02}, "threshold_shift_V": -0.138, "largest_force_left_eV_per_angstrom": 2.281, "dopants": {"Nb": {"effective_coordination_number": 4.52, "oxygen_bond_angstrom": 1.907, "share_of_its_oxygens_on_Si": 0.26, "share_of_its_oxygens_on_Hf": 0.59}, "Ta": {"effective_coordination_number": 5.47, "oxygen_bond_angstrom": 1.973, "share_of_its_oxygens_on_Si": 0.0, "share_of_its_oxygens_on_Hf": 0.67}}, "Si_O_Si_bridges": 43, "oxygens_on_one_Si": 10, "O_O_bonds": 0}, "structure_from_the_learned_potentials": {"cell_angstrom": [10.5, 10.5, 30.0], "elements": "Si O O O O O O O O O Si O Si O O Si Si Si O O O O Si O O O O O Si O O Si O O O Si Si O O O O O O O O Si O Si O O Si Si Si O Si Si Si Si O O Si O O Si O O O Si O O Si O O O Hf Hf Hf O O Hf Hf O O O O Hf O O O Hf O O Hf O O O Hf O O Hf Hf Hf O Hf O O O O Hf O Hf O O O Hf Hf O O O O Hf O Hf O Hf O O O O Hf O O O O O O O Hf O O O O Hf Hf O O O Nb O O Ta Nb O O O Nb O Nb O Nb O O O O Nb O O O O Ta O O", "tags": "1011111110001011000010010010010011111100010010001011111110001100110001112112111111112222111212121212212112212222211121222121221212221121112112221111111111111111111111111111", "positions_angstrom": [[5.648, 4.643, 12.33], [1.604, 3.578, 8.701], [8.968, 1.657, 9.72], [0.509, 2.744, 10.948], [5.181, 8.452, 13.414], [8.346, 9.635, 9.885], [5.184, 3.064, 12.2], [1.449, 7.029, 12.358], [5.303, 9.62, 10.874], [5.848, 6.997, 9.064], [1.526, 3.075, 7.168], [8.261, 9.441, 5.437], [8.588, 4.626, 13.399], [1.726, 1.472, 7.103], [9.693, 8.113, 11.769], [10.389, 7.134, 12.874], [8.939, 3.014, 6.083], [4.393, 4.19, 7.11], [9.164, 0.213, 7.56], [5.529, 4.785, 6.052], [4.326, 1.448, 10.215], [5.599, 0.946, 6.266], [9.341, 0.075, 5.942], [7.188, 8.228, 11.823], [7.541, 5.536, 7.621], [2.897, 3.779, 6.505], [2.848, 1.57, 12.342], [0.413, 10.182, 5.681], [8.28, 0.438, 8.881], [10.191, 7.819, 14.31], [4.138, 5.215, 8.343], [7.196, 8.347, 6.069], [1.078, 5.356, 10.458], [8.773, 0.3, 14.76], [0.567, 0.161, 10.044], [10.228, 1.356, 10.692], [1.469, 9.432, 9.526], [0.139, 0.797, 19.098], [1.435, 9.415, 7.921], [3.192, 10.084, 6.032], [8.231, 4.339, 5.38], [4.996, 5.247, 13.708], [5.116, 2.912, 7.806], [6.744, 0.899, 8.595], [8.38, 6.971, 9.818], [7.1, 5.345, 6.062], [7.702, 2.66, 7.107], [7.386, 6.855, 8.565], [2.886, 9.715, 10.203], [7.171, 6.848, 5.382], [1.518, 3.828, 10.268], [4.646, 6.054, 9.648], [3.88, 2.42, 11.427], [5.327, 5.264, 10.883], [4.31, 10.362, 9.857], [8.432, 8.275, 10.796], [6.01, 9.237, 12.274], [1.708, 10.411, 6.664], [7.702, 8.119, 7.599], [9.097, 1.572, 5.291], [2.472, 1.55, 13.918], [4.532, 7.744, 16.026], [4.488, 10.1, 8.261], [6.295, 1.896, 7.404], [1.044, 7.932, 9.915], [9.614, 0.723, 12.074], [5.653, 8.899, 6.087], [4.717, 10.113, 6.652], [10.487, 3.394, 6.594], [3.008, 3.671, 10.879], [1.788, 6.779, 10.776], [3.354, 6.783, 10.322], [4.755, 6.038, 24.708], [0.132, 7.65, 19.381], [4.636, 3.826, 15.528], [6.194, 9.541, 23.182], [2.022, 0.741, 18.672], [6.705, 0.185, 12.765], [7.459, 7.772, 19.859], [6.858, 9.622, 19.236], [7.759, 4.532, 20.309], [3.158, 2.034, 19.689], [5.517, 2.478, 20.909], [5.813, 9.77, 21.014], [2.313, 6.04, 24.657], [0.943, 2.54, 23.176], [10.006, 9.54, 24.708], [5.079, 0.791, 22.89], [9.126, 7.447, 17.24], [9.15, 8.671, 15.73], [5.39, 0.717, 18.844], [10.328, 7.79, 22.894], [4.851, 3.285, 19.132], [5.08, 7.789, 22.895], [0.803, 2.513, 21.119], [10.329, 4.291, 22.892], [9.261, 8.033, 20.871], [2.313, 2.54, 24.65], [3.369, 2.702, 14.568], [8.859, 4.288, 24.285], [6.196, 2.54, 23.186], [9.69, 1.183, 20.735], [10.006, 6.039, 24.708], [2.108, 7.946, 20.382], [5.204, 0.09, 15.88], [5.079, 4.288, 22.894], [2.355, 0.787, 22.695], [4.497, 2.661, 17.201], [0.944, 6.041, 23.182], [2.313, 9.543, 24.655], [3.607, 4.287, 24.282], [7.564, 2.542, 24.664], [7.607, 4.285, 22.701], [2.901, 10.088, 17.262], [1.792, 4.242, 20.474], [5.813, 6.995, 14.785], [7.607, 0.795, 22.701], [0.595, 9.264, 21.162], [7.606, 7.789, 22.7], [4.754, 9.539, 24.706], [3.607, 0.788, 24.28], [6.449, 5.898, 21.183], [6.193, 6.038, 23.184], [8.475, 4.904, 18.138], [3.608, 7.788, 24.284], [7.564, 9.543, 24.655], [4.047, 7.215, 20.533], [2.357, 4.291, 22.696], [2.94, 9.903, 20.047], [8.858, 7.789, 24.284], [10.007, 2.538, 24.705], [10.328, 0.789, 22.89], [10.456, 10.161, 16.484], [9.744, 5.613, 12.844], [4.754, 2.537, 24.709], [6.895, 2.862, 18.051], [0.71, 5.998, 16.802], [4.4, 0.68, 20.793], [7.564, 6.041, 24.657], [7.409, 8.009, 15.06], [1.498, 1.97, 17.082], [2.356, 7.789, 22.7], [0.944, 9.54, 23.18], [8.859, 0.789, 24.285], [8.646, 2.987, 13.206], [5.999, 5.033, 19.004], [9.187, 2.652, 16.419], [5.585, 6.831, 19.669], [3.489, 4.603, 19.602], [7.226, 4.964, 12.581], [10.036, 6.108, 18.356], [8.258, 1.134, 13.273], [5.564, 8.26, 18.455], [6.23, 5.183, 16.087], [9.143, 5.926, 20.397], [0.089, 1.447, 16.065], [2.85, 0.04, 14.371], [7.729, 4.001, 16.587], [2.146, 8.128, 15.523], [3.607, 9.482, 15.727], [8.59, 9.927, 20.396], [0.894, 1.744, 14.322], [8.524, 2.708, 20.479], [1.361, 6.114, 21.119], [2.421, 6.717, 16.703], [6.532, 2.576, 15.545], [7.502, 0.012, 17.474], [0.6, 4.632, 18.97], [3.439, 5.213, 16.226], [6.144, 1.258, 17.047], [2.556, 7.36, 18.408], [8.516, 4.808, 14.996]]}, "structure_after_r2SCAN": {"cell_angstrom": [10.5, 10.5, 30.0], "elements": "Si O O O O O O O O O Si O Si O O Si Si Si O O O O Si O O O O O Si O O Si O O O Si Si O O O O O O O O Si O Si O O Si Si Si O Si Si Si Si O O Si O O Si O O O Si O O Si O O O Hf Hf Hf O O Hf Hf O O O O Hf O O O Hf O O Hf O O O Hf O O Hf Hf Hf O Hf O O O O Hf O Hf O O O Hf Hf O O O O Hf O Hf O Hf O O O O Hf O O O O O O O Hf O O O O Hf Hf O O O Nb O O Ta Nb O O O Nb O Nb O Nb O O O O Nb O O O O Ta O O", "tags": "1011111110001011000010010010010011111100010010001011111110001100110001112112111111112222111212121212212112212222211121222121221212221121112112221111111111111111111111111111", "positions_angstrom": [[5.902, 4.559, 12.119], [1.604, 3.578, 8.701], [9.005, 1.68, 9.647], [0.568, 2.699, 10.958], [5.386, 8.394, 13.638], [8.295, 9.644, 9.886], [5.406, 3.005, 11.943], [1.533, 7.163, 12.305], [5.215, 9.624, 11.039], [5.848, 6.997, 9.064], [1.526, 3.075, 7.168], [8.261, 9.441, 5.437], [8.71, 4.717, 13.16], [1.726, 1.472, 7.103], [9.705, 8.212, 11.769], [10.493, 7.29, 12.86], [8.939, 3.014, 6.083], [4.393, 4.19, 7.11], [9.164, 0.213, 7.56], [5.529, 4.785, 6.052], [4.479, 1.436, 10.002], [5.599, 0.946, 6.266], [9.341, 0.075, 5.942], [7.18, 8.212, 11.844], [7.541, 5.536, 7.621], [2.897, 3.779, 6.505], [3.115, 1.45, 12.08], [0.413, 10.182, 5.681], [8.28, 0.438, 8.881], [10.381, 7.988, 14.294], [4.138, 5.215, 8.343], [7.196, 8.347, 6.069], [1.164, 5.327, 10.52], [9.001, 0.368, 14.716], [0.478, 0.096, 10.176], [10.148, 1.365, 10.758], [1.426, 9.449, 9.537], [1.156, 0.838, 18.825], [1.435, 9.415, 7.921], [3.192, 10.084, 6.032], [8.231, 4.339, 5.38], [5.494, 5.017, 13.65], [5.116, 2.912, 7.806], [6.744, 0.899, 8.595], [8.376, 6.992, 9.826], [7.1, 5.345, 6.062], [7.702, 2.66, 7.107], [7.386, 6.855, 8.565], [2.856, 9.773, 10.178], [7.171, 6.848, 5.382], [1.563, 3.789, 10.276], [4.63, 6.086, 9.618], [4.064, 2.404, 11.205], [5.277, 5.318, 10.873], [4.33, 10.323, 9.867], [8.426, 8.302, 10.807], [6.057, 9.247, 12.39], [1.708, 10.411, 6.664], [7.702, 8.119, 7.599], [9.097, 1.572, 5.291], [2.919, 1.262, 13.651], [4.969, 7.292, 15.945], [4.488, 10.1, 8.261], [6.295, 1.896, 7.404], [1.032, 7.917, 9.862], [9.33, 0.931, 12.093], [5.653, 8.899, 6.087], [4.717, 10.113, 6.652], [10.487, 3.394, 6.594], [3.098, 3.632, 10.792], [1.807, 6.8, 10.739], [3.358, 6.848, 10.255], [5.526, 6.129, 24.488], [0.863, 7.712, 19.255], [5.011, 3.584, 15.302], [6.964, 9.632, 22.961], [2.984, 0.812, 18.162], [6.724, 0.163, 12.928], [8.116, 7.79, 19.77], [7.552, 9.569, 19.03], [8.546, 4.497, 20.363], [3.971, 2.117, 19.397], [6.319, 2.505, 20.636], [6.542, 9.85, 20.805], [3.084, 6.131, 24.436], [1.714, 2.631, 22.956], [10.776, 9.631, 24.487], [5.85, 0.882, 22.67], [9.721, 7.651, 17.28], [9.425, 8.868, 15.775], [6.108, 0.642, 18.576], [11.098, 7.881, 22.673], [5.735, 3.226, 18.816], [5.851, 7.88, 22.674], [1.638, 2.654, 20.885], [11.1, 4.382, 22.672], [9.936, 8.116, 20.649], [3.084, 2.631, 24.429], [3.838, 2.355, 14.363], [9.63, 4.379, 24.064], [6.967, 2.631, 22.966], [10.652, 1.179, 20.419], [10.776, 6.13, 24.487], [2.821, 8.033, 20.111], [5.798, -0.278, 15.684], [5.85, 4.38, 22.673], [3.125, 0.878, 22.474], [5.117, 2.338, 16.935], [1.715, 6.132, 22.961], [3.084, 9.634, 24.434], [4.378, 4.378, 24.062], [8.335, 2.634, 24.443], [8.378, 4.376, 22.48], [3.508, 9.955, 16.751], [2.698, 4.343, 20.192], [6.462, 6.616, 14.873], [8.377, 0.886, 22.48], [1.333, 9.432, 20.946], [8.377, 7.88, 22.48], [5.525, 9.63, 24.485], [4.378, 0.879, 24.059], [7.127, 5.954, 20.996], [6.964, 6.13, 22.963], [9.297, 4.979, 17.619], [4.379, 7.879, 24.063], [8.334, 9.634, 24.434], [4.782, 7.303, 20.272], [3.128, 4.382, 22.475], [3.702, 9.972, 19.702], [9.629, 7.88, 24.063], [10.778, 2.629, 24.484], [11.098, 0.88, 22.669], [10.935, 10.282, 16.324], [9.89, 5.757, 12.796], [5.525, 2.628, 24.488], [7.542, 2.705, 17.556], [1.195, 6.046, 16.493], [5.109, 0.725, 20.564], [8.335, 6.132, 24.436], [7.728, 8.013, 15.207], [2.102, 2.023, 16.681], [3.127, 7.88, 22.479], [1.715, 9.631, 22.96], [9.63, 0.88, 24.064], [8.97, 3.134, 13.28], [7.068, 4.82, 18.916], [9.736, 2.883, 15.916], [6.261, 6.695, 19.433], [4.49, 4.71, 19.302], [7.502, 4.83, 12.057], [10.756, 6.202, 18.129], [8.12, 1.365, 13.521], [6.353, 8.094, 18.205], [6.399, 4.885, 16.244], [9.833, 5.947, 20.132], [0.615, 1.498, 15.793], [3.399, -0.25, 13.959], [8.303, 4.026, 16.423], [2.696, 7.87, 15.207], [4.179, 9.108, 15.228], [9.36, 9.998, 20.044], [1.35, 1.44, 14.053], [9.396, 2.692, 20.168], [2.2, 6.169, 20.9], [3.031, 6.523, 16.478], [7.019, 2.15, 14.973], [8.138, -0.201, 17.158], [1.456, 4.787, 18.758], [3.672, 4.806, 16.025], [6.706, 0.982, 16.635], [3.142, 7.212, 18.184], [8.15, 5.222, 14.645]]}, "run_times": ["melt and quench of 2 cells with the learned potential PET-MAD, 64 runs (172 atoms): 2,526 to 6,703 s each on 4 vCPUs (AMD EPYC, Intel Xeon).", "r²SCAN relaxation, 128 runs (172 atoms): 105 to 1,336 s each on 16 vCPUs (AMD EPYC, Intel Xeon).", "HSE06 single point, 4 runs (172 atoms): 536 to 884 s each on 16 vCPUs (AMD EPYC)."]}